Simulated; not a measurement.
{"material": "amorphous Si₅₆H₃₄N₁₀ at 2.216 g/cm³", "family": "covalent amorphous films", "design": {"base": "Si", "second": "N", "second_percent": 10, "third": "H", "third_percent": 34, "fourth": null, "fourth_percent": 0, "packing": 99}, "nominal_atomic_percent": {"H": 34.0, "N": 10.0, "Si": 56.0}, "method": "One cell of this glass, which learned potentials quenched from the melt and DFT then relaxed. One cell's values scatter about the glass's. Springs hindered gas molecules from forming while it was hot, and where there is Si they also hinder any O from bonding to C or H. The density is an input. So fast a quench leaves far more dangling bonds than a real film has, and the composition may really crystallise or unmix. VASP then calculated the cells in r²SCAN+rVV10 at one k-point, without spin. A cell counts as relaxed if no force is over 0.15 eV/Å. A learned potential proposes how the ions follow a strain or a field, and directions in which it slides are pinned. That can leave one cell's modulus a fifth too high. The moduli are Voigt's averages, an upper bound. Neighbours are counted within 0.4 Å of the sum of their covalent radii but not across four-membered rings, and their means are over the atoms other than hydrogen. The mean bond length averages each kind of bond's median, and leaves out bonds to hydrogen. The formation energy is from the elements' crystals and molecules, whose runs had their own cutoff and k-meshes, with no correction. The electrons' responses are plain r²SCAN's. The spectrum is of independent electrons on a finer mesh, with the empty bands raised by HSE06's shift. The index is at 633 nm, from ε∞ in a finite field, with that spectrum's dispersion. A defect's absorption can pull a cell's index below √ε∞.", "check_against_measurements": {"summary": "Against measurements on deposited films, at their measured densities, this method's mean error, and its root-mean-square error in a change, were: Young's modulus 15% high and 31% (9 cases, and 4 with no value); index 31% high and 76% (10 cases, and 7 with no value); dielectric constant κ 4% low and 23% (13 cases, and 1 with no value). Over amorphous materials of all sorts, they were 1% high and 2% for 50 bond lengths, and 1% high and 13% for 53 coordination numbers. The index did no better than predicting no change. No formation energy or thermal conductivity was compared.", "properties": {"Young's modulus": {"bar": "missed, with an error in a change of 31%, against a bar of 22% and 143% for predicting no change", "least_change_taken_as_resolved": "37%"}, "dielectric constant κ": {"bar": "missed, with an error in a change of 23%, against a bar of 15% and 40% for predicting no change", "least_change_taken_as_resolved": "27%"}, "mean bond length": {"bar": "missed, with an error in a change of 2.7% among films, against a bar of 2% and 22% for predicting no change", "least_change_taken_as_resolved": "4%"}, "mean coordination number": {"bar": "missed, with an error in a change of 13% (15% among films), against a bar of 10% and 69% for predicting no change", "least_change_taken_as_resolved": "17%"}}, "failed": {"refractive index": "an error in a change of 76%, against a bar of 3.5% and 18% for predicting no change"}}, "atoms_in_the_cell": {"H": 44, "N": 14, "Si": 73}, "density_g_per_cm3": 2.216, "youngs_modulus_gpa": 84.353, "mean_coordination": 3.828, "mean_bond_length_angstrom": 2.167, "formation_energy_ev_per_atom": -0.021, "pressure_gpa": 6.122, "bulk_modulus_gpa": 62.983, "shear_modulus_gpa": 33.033, "hse06_gap_between_levels_at_gamma_ev": 1.02, "failures": ["It gave no response to a field. Its ε∞ was very uneven or far too large, as a level in the gap can make it, and is left out."], "structure_from_the_learned_potential": {"cubic_cell_side_angstrom": 11.973, "positions_angstrom": {"H": [[5.936, 10.572, 5.807], [9.083, 7.567, 1.225], [8.076, 10.269, 1.191], [4.873, 2.423, 0.19], [7.424, 3.994, 1.367], [6.897, 7.091, 1.935], [5.961, 1.881, 9.96], [1.554, 4.415, 10.485], [5.283, 6.621, 1.152], [3.901, 9.111, 6.664], [9.476, 7.315, 10.899], [8.481, 9.042, 9.424], [7.686, 9.8, 2.716], [5.348, 3.364, 4.153], [8.318, 4.786, 10.951], [7.33, 1.922, 3.682], [6.456, 5.234, 2.824], [7.68, 11.419, 4.106], [5.283, 0.451, 4.862], [6.297, 4.252, 9.757], [9.766, 1.199, 8.605], [6.59, 0.204, 7.925], [6.525, 3.074, 11.357], [7.718, 10.964, 7.872], [7.565, 0.363, 2.328], [10.441, 8.91, 0.621], [4.539, 1.024, 9.859], [2.921, 11.619, 0.264], [0.301, 3.968, 1.391], [5.255, 4.866, 11.523], [8.59, 1.016, 6.749], [3.053, 11.585, 10.059], [10.263, 10.206, 2.154], [0.196, 10.126, 8.24], [9.863, 8.274, 3.325], [2.743, 4.894, 7.506], [8.986, 10.475, 11.643], [6.516, 2.134, 6.991], [8.15, 8.932, 6.844], [9.038, 11.243, 6.044], [6.14, 4.446, 6.064], [6.456, 8.265, 3.452], [4.303, 10.765, 8.126], [4.805, 1.643, 6.656]], "N": [[5.195, 10.51, 3.071], [5.545, 10.21, 10.304], [5.923, 8.603, 8.075], [7.182, 8.24, 11.495], [5.794, 11.713, 0.631], [4.858, 7.503, 10.239], [5.096, 5.834, 8.021], [5.547, 0.961, 9.95], [5.988, 9.603, 5.517], [7.405, 6.606, 9.332], [6.732, 11.185, 7.802], [6.722, 6.927, 6.047], [4.808, 9.017, 0.714], [7.442, 9.665, 1.729]], "Si": [[5.373, 9.09, 4.034], [10.454, 1.127, 1.9], [11.916, 4.396, 6.156], [10.69, 11.21, 3.179], [1.452, 9.746, 1.096], [7.942, 2.338, 6.652], [4.419, 5.631, 0.499], [1.864, 0.106, 9.311], [11.702, 5.726, 9.359], [5.551, 8.729, 11.17], [2.028, 11.745, 7.011], [0.42, 3.411, 4.188], [2.194, 2.269, 8.565], [0.169, 2.47, 7.464], [5.57, 10.201, 8.588], [3.326, 1.638, 6.674], [3.537, 5.4, 8.661], [5.494, 5.748, 6.347], [0.703, 9.639, 10.839], [4.817, 0.19, 3.475], [3.438, 2.735, 0.177], [10.879, 2.755, 11.217], [2.858, 3.745, 10.152], [6.75, 8.549, 6.597], [1.043, 10.809, 3.21], [2.358, 0.883, 0.866], [7.61, 4.917, 9.642], [2.498, 9.55, 6.688], [9.985, 11.778, 9.061], [2.562, 0.597, 3.157], [11.839, 11.708, 10.447], [9.869, 5.023, 2.516], [3.601, 5.911, 4.973], [9.21, 8.51, 4.649], [11.008, 4.615, 0.558], [10.811, 8.581, 6.345], [1.772, 9.052, 4.539], [8.916, 10.798, 4.645], [10.898, 3.523, 9.071], [3.505, 7.837, 3.619], [0.022, 0.513, 6.057], [0.146, 6.359, 11.536], [8.892, 3.925, 8.014], [1.826, 8.924, 8.89], [1.076, 4.867, 2.473], [11.121, 10.7, 7.307], [3.272, 8.34, 1.318], [11.531, 6.668, 2.749], [9.098, 1.551, 0.088], [2.382, 2.305, 4.668], [9.826, 5.48, 6.575], [2.452, 6.665, 11.876], [5.663, 10.258, 1.484], [8.179, 6.496, 5.189], [10.256, 7.169, 8.112], [10.32, 2.865, 3.395], [0.148, 1.099, 0.298], [3.152, 7.34, 9.841], [11.698, 8.182, 0.895], [1.512, 6.059, 6.062], [3.945, 3.832, 3.97], [0.2, 7.458, 4.809], [3.255, 4.278, 1.87], [7.228, 2.736, 0.625], [7.754, 5.01, 3.512], [8.286, 7.81, 10.204], [8.507, 11.642, 10.832], [6.185, 11.678, 10.916], [7.694, 7.979, 1.11], [0.752, 7.146, 7.941], [5.838, 7.11, 8.892], [8.196, 2.893, 4.41], [6.302, 0.976, 1.813]]}}, "structure_relaxed_by_dft": {"cubic_cell_side_angstrom": 11.973, "positions_angstrom": {"H": [[5.854, 10.503, 5.787], [9.049, 7.524, 1.264], [8.062, 10.241, 1.168], [4.884, 2.514, 0.262], [7.243, 4.047, 1.291], [6.81, 7.078, 1.915], [5.883, 1.864, 9.812], [1.529, 4.38, 10.547], [5.245, 6.641, 1.149], [3.979, 9.303, 6.526], [9.498, 7.336, 10.946], [8.48, 9.108, 9.45], [7.668, 9.785, 2.698], [5.333, 3.374, 4.06], [8.353, 4.832, 10.971], [7.437, 1.808, 3.697], [6.449, 5.233, 2.894], [7.704, 11.379, 4.002], [5.297, 0.417, 4.846], [6.312, 4.28, 9.81], [9.756, 1.307, 8.697], [6.603, 0.185, 7.773], [6.546, 2.931, 11.283], [7.745, 10.952, 7.869], [7.566, 0.349, 2.315], [10.405, 8.843, 0.699], [4.45, 0.994, 9.828], [2.944, 11.612, 0.267], [0.292, 3.819, 1.527], [5.264, 4.864, 11.537], [8.641, 1.008, 6.808], [3.021, 11.595, 10.077], [10.224, 10.237, 2.129], [0.122, 10.159, 8.267], [9.914, 8.266, 3.328], [2.87, 4.77, 7.462], [8.917, 10.551, 11.676], [6.529, 2.116, 7.02], [8.2, 8.911, 6.811], [8.935, 11.227, 6.042], [6.12, 4.411, 6.012], [6.458, 8.216, 3.43], [4.3, 10.762, 8.123], [4.812, 1.571, 6.631]], "N": [[5.169, 10.481, 3.047], [5.593, 10.203, 10.288], [5.948, 8.604, 8.044], [7.191, 8.216, 11.485], [5.778, 11.706, 0.618], [4.86, 7.51, 10.194], [5.134, 5.819, 8.011], [5.459, 0.957, 9.939], [6.014, 9.555, 5.461], [7.432, 6.627, 9.334], [6.757, 11.159, 7.779], [6.775, 6.893, 6.064], [4.802, 9.009, 0.683], [7.423, 9.643, 1.713]], "Si": [[5.359, 9.039, 3.992], [10.508, 1.123, 1.927], [11.926, 4.428, 6.202], [10.683, 11.195, 3.194], [1.382, 9.727, 1.01], [7.963, 2.317, 6.677], [4.395, 5.658, 0.461], [1.853, 0.144, 9.311], [11.686, 5.768, 9.433], [5.566, 8.716, 11.145], [1.986, 11.77, 7.009], [0.454, 3.46, 4.231], [2.221, 2.299, 8.582], [0.188, 2.497, 7.507], [5.58, 10.201, 8.57], [3.331, 1.635, 6.676], [3.554, 5.403, 8.629], [5.521, 5.736, 6.336], [0.504, 9.452, 10.733], [4.797, 0.16, 3.468], [3.436, 2.762, 0.177], [10.914, 2.772, 11.25], [2.86, 3.794, 10.161], [6.788, 8.54, 6.574], [1.028, 10.776, 3.135], [2.383, 0.887, 0.855], [7.628, 4.944, 9.663], [2.542, 9.594, 6.62], [9.99, 11.871, 9.107], [2.537, 0.582, 3.154], [11.868, 11.648, 10.45], [9.872, 4.996, 2.537], [3.604, 5.922, 4.962], [9.203, 8.49, 4.635], [11.117, 4.602, 0.634], [10.777, 8.625, 6.37], [1.774, 9.068, 4.5], [8.899, 10.771, 4.64], [10.905, 3.546, 9.1], [3.47, 7.818, 3.561], [11.931, 0.56, 6.078], [0.162, 6.408, 11.618], [8.892, 3.931, 8.031], [1.851, 9.013, 8.817], [1.032, 4.911, 2.482], [11.063, 10.753, 7.335], [3.234, 8.371, 1.263], [11.451, 6.691, 2.906], [9.116, 1.614, 0.157], [2.391, 2.303, 4.667], [9.859, 5.504, 6.633], [2.462, 6.714, 11.779], [5.654, 10.246, 1.465], [8.234, 6.457, 5.199], [10.286, 7.223, 8.168], [10.38, 2.857, 3.438], [0.171, 1.078, 0.275], [3.153, 7.387, 9.732], [11.65, 8.13, 1.062], [1.55, 6.07, 6.11], [3.923, 3.841, 3.93], [0.219, 7.497, 4.92], [3.209, 4.33, 1.841], [7.18, 2.738, 0.619], [7.766, 4.959, 3.526], [8.333, 7.836, 10.192], [8.488, 11.733, 10.859], [6.158, 11.708, 10.9], [7.657, 7.945, 1.107], [0.872, 7.088, 8.053], [5.868, 7.113, 8.868], [8.232, 2.839, 4.425], [6.293, 0.952, 1.809]]}}, "run_times": ["melt and quenches on learned NEPs in LAMMPS, and an anneal on PET-MAD-S 1.6, 6 runs (131 to 132 atoms): 3,626 to 6,502 s each on 4 vCPUs (AMD EPYC, Intel Xeon).", "r²SCAN+rVV10 relaxation in VASP, 6 runs (131 to 132 atoms): 619 to 3,631 s each on 16 vCPUs (AMD EPYC).", "r²SCAN response to a field in VASP, 4 runs (131 to 132 atoms): 948 to 3,359 s each on 16 vCPUs (AMD EPYC, Intel Xeon).", "r²SCAN+rVV10 force constants in VASP, 3 runs (131 to 132 atoms): 494 to 1,090 s each on 16 vCPUs (AMD EPYC, Intel Xeon).", "r²SCAN+rVV10 elastic constants in VASP, 6 runs (131 to 132 atoms): 899 to 2,842 s each on 16 vCPUs (AMD EPYC, Intel Xeon).", "HSE06 levels in VASP, 4 runs (131 to 132 atoms): 99 to 187 s each on 16 vCPUs (AMD EPYC, Intel Xeon).", "r²SCAN optical spectrum in VASP, 4 runs (131 to 132 atoms): 578 to 824 s each on 16 vCPUs (AMD EPYC, Intel Xeon).", "r²SCAN+rVV10 force constants in VASP, with no result: 529 s on 16 vCPUs (AMD EPYC)."]}